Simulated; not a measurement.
{"formula": "Nb4GeC2Sb", "space_group": "P-6m2", "property": "Mössbauer parameters", "of": {"nucleus": "121Sb"}, "method": {"name": "r²SCAN", "program": "dft", "known_error": "In our tests its isomer shifts missed 16 measured ones by 0.5 mm/s on average, and its quadrupole couplings missed 83 measured ones of various elements, three of them Sb's, by 10% in the median."}, "notes": ["The parameters are for atoms at rest. Velocities are for the γ ray of 37.13 keV. The coupling is eQVzz, for the ground level's tabulated quadrupole moment Q of −543 mb (Stone, IAEA, INDC(NDS)-0833, 2021).", "The isomer shift is against InSb, from the density at the nucleus by a straight line that is fitted to the measured shifts of 16 sites. In our tests that line put InSb itself at +0.47 mm/s, and not at zero. How well it ranks similar crystals hasn't been tested.", "Spin–orbit coupling is left out, which can move the gradients at and beside Sb. In our tests it moved some heavy elements' by next to nothing, and Bi's in Bi₂Se₃ by over half."], "values": {"sites": {"Sb": {"isomer_shift_mm_per_s": 0.58, "quadrupole_coupling_mm_per_s": 7.06, "Vzz_1e21_V_per_m2": -16.1, "asymmetry": 0, "Vzz_axis": "along c"}}}, "structure": {"cell": {"a": 3.318, "c": 12.705}, "sites": [["Nb", "2g", 0, 0, 0.3289], ["Nb", "2h", "1/3", "2/3", 0.1514], ["Ge", "1a", 0, 0, 0], ["C", "2i", "2/3", "1/3", 0.2415], ["Sb", "1d", "1/3", "2/3", 0.5]], "relaxed_in": "r²SCAN", "starting_structure": "a calculated one from the Open Quantum Materials Database"}, "ground_state": {"method": "r²SCAN", "program": "dft", "energy_above_hull_meV_per_atom": 63, "magnetic_order": "none"}, "notes_on_the_results": {"notes": ["By Löwdin's projections, Sb's valence shell holds 1.53 s and 3.47 p electrons, of which the p orbital along the axis of Vzz holds 1.27 electrons, and the two across it 1.10 each on average. These counts move charge from anions to cations, so they compare only between sites with like neighbours, and to about 0.03 electron. In our tests an imbalance of under 0.2 electron followed the gradient poorly. In a few test crystals an s electron was worth about −19 mm/s of shift, and a p electron +1."]}, "run_times": {"this_property": ["r²SCAN single point with electric field gradients (8 atoms, 4,375 k-points): 17 s on 16 vCPUs (AMD EPYC).", "r²SCAN single point with electric field gradients (8 atoms, 1,805 k-points): 32 s on 4 vCPUs (AMD EPYC).", "r²SCAN single point (8 atoms, 900 k-points): 25 s on 4 vCPUs (AMD EPYC).", "Together these used 8.3 vCPU-minutes."]}}